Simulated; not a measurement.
{"material": "amorphous Ge₂₂As₂₀Se₂₉Te₂₉", "family": "selector and phase-change alloys", "design": {"base": "Ge", "second": "Se", "second_percent": 29, "third": "Te", "third_percent": 29, "fourth": "As", "fourth_percent": 20}, "nominal_atomic_percent": {"As": 20.0, "Ge": 22.0, "Se": 29.0, "Te": 29.0}, "method": "One cell of this glass, which learned potentials quenched from the melt and DFT then relaxed. One cell's values scatter about the glass's. The melts were cooled under a load, which was chosen to bring six trial glasses near their measured densities. So fast a quench leaves more disorder than a real glass has, and the composition may really crystallise or unmix. VASP then calculated the cells in r²SCAN+rVV10 at one k-point, without spin. A cell counts as relaxed if no force is over 0.15 eV/Å. A learned potential proposes how the ions follow a strain or a field, and directions in which it slides are pinned. That can leave one cell's modulus a fifth too high. The moduli are Voigt's averages, an upper bound. Neighbours are counted within 0.4 Å of the sum of their covalent radii but not across four-membered rings, and their means are over the atoms. The mean bond length averages each kind of bond's median. The formation energy is from the elements' crystals and molecules, whose runs had their own cutoff and k-meshes, with no correction. The electrons' responses are plain r²SCAN's. The spectrum is of independent electrons on a finer mesh, with the empty bands raised by HSE06's shift. Tauc's line is fitted where α is 100,000 to 400,000 per cm. The index is at 1550 nm, from that spectrum alone. The index leaves out the defects' absorption, below the Tauc gap or under 0.25 eV in r²SCAN. A nearly gapless cell's index can be a fifth from the others'.", "check_against_measurements": {"summary": "Against measurements on chalcogenide films and glasses, this method's mean error, and its root-mean-square error in a change, were: density 3% low and 4% (32 cases, and 1 with no value); Young's modulus 14% low and 20% (32 cases); index 7% high and 11% (18 cases); dielectric constant κ 4% high and 24% (8 cases, and 2 with no value); Tauc gap 22% low and 29% (27 cases). Over amorphous materials of all sorts, they were 1% high and 2% for 50 bond lengths, and 1% high and 13% for 53 coordination numbers. Between like materials the Tauc gap did no better than predicting no change. There were too few cases to judge dielectric constant κ. No formation energy or thermal conductivity was compared.", "properties": {"density": {"bar": "met", "least_change_taken_as_resolved": "10%"}, "Young's modulus": {"bar": "missed, with an error in a change of 20%, against a bar of 13% and 44% for predicting no change", "least_change_taken_as_resolved": "22%"}, "refractive index": {"bar": "missed, with an error in a change of 11%, against a bar of 3.5% and 22% for predicting no change", "least_change_taken_as_resolved": "13%"}, "mean bond length": {"bar": "missed, with an error in a change of 2.7% among films, against a bar of 2% and 22% for predicting no change", "least_change_taken_as_resolved": "4%"}, "mean coordination number": {"bar": "missed, with an error in a change of 13% (15% among films), against a bar of 10% and 69% for predicting no change", "least_change_taken_as_resolved": "17%"}}, "failed": {"Tauc gap, between like materials": "an error in a change of 29%, against a bar of 9% and 24% for predicting no change"}}, "atoms_in_the_cell": {"As": 20, "Ge": 22, "Se": 29, "Te": 29}, "density_g_per_cm3": 4.858, "youngs_modulus_gpa": 17.177, "mean_coordination": 2.64, "mean_bond_length_angstrom": 2.515, "formation_energy_ev_per_atom": -0.035, "static_dielectric_constant": 13.721, "refractive_index": 3.274, "tauc_gap_ev": 1.001, "bulk_modulus_gpa": 14.997, "shear_modulus_gpa": 6.561, "electronic_dielectric_constant": 9.494, "hse06_gap_between_levels_at_gamma_ev": 1.113, "failures": [], "structure_from_the_learned_potential": {"cubic_cell_side_angstrom": 14.58, "positions_angstrom": {"As": [[12.573, 8.765, 8.632], [8.797, 8.936, 6.132], [5.57, 1.525, 5.45], [1.258, 2.133, 1.462], [11.761, 10.389, 12.424], [8.62, 7.221, 4.345], [6.696, 7.81, 12.005], [14.366, 9.405, 10.184], [10.352, 10.219, 4.678], [13.095, 12.355, 4.471], [9.787, 8.702, 2.72], [6.178, 10.196, 12.594], [3.409, 14.364, 9.579], [12.77, 10.771, 2.592], [0.512, 10.861, 1.625], [14.354, 11.99, 14.119], [6.177, 6.926, 3.807], [0.775, 6.241, 4.26], [1.488, 13.011, 10.244], [4.724, 10.538, 10.649]], "Ge": [[4.358, 7.693, 12.86], [5.485, 4.757, 6.676], [0.634, 0.052, 11.926], [12.094, 2.157, 10.419], [10.176, 1.84, 1.552], [14.533, 11.575, 7.481], [5.203, 5.047, 10.137], [0.932, 2.904, 3.777], [3.649, 0.571, 4.109], [12.338, 5.713, 10.421], [12.936, 4.124, 1.475], [9.036, 1.501, 8.564], [8.619, 13.6, 14.514], [5.926, 14.173, 7.046], [12.869, 3.036, 8.153], [6.242, 12.917, 2.651], [4.939, 4.138, 13.285], [8.299, 11.057, 11.793], [10.988, 8.963, 10.505], [4.381, 7.921, 5.337], [5.757, 6.677, 1.267], [7.04, 10.566, 5.495]], "Se": [[7.51, 0.213, 3.527], [3.303, 5.597, 12.263], [12.373, 2.004, 0.542], [4.962, 9.925, 6.454], [0.04, 13.732, 8.443], [3.987, 8.111, 0.61], [6.076, 4.614, 4.338], [7.104, 10.703, 3.104], [2.95, 9.331, 11.822], [1.353, 9.891, 8.398], [10.39, 6.783, 11.28], [12.22, 10.999, 7.837], [9.671, 10.101, 13.546], [2.5, 4.618, 4.271], [3.841, 6.398, 7.078], [4.288, 2.743, 7.083], [5.103, 4.391, 1.064], [6.835, 4.5, 11.961], [1.259, 13.845, 14.112], [5.767, 7.435, 9.772], [7.663, 12.543, 6.649], [3.857, 13.087, 7.593], [3.582, 1.577, 1.918], [4.167, 12.833, 3.85], [0.68, 11.664, 5.22], [12.915, 3.892, 11.85], [9.741, 2.507, 10.611], [11.541, 5.009, 8.282], [11.755, 7.246, 3.111]], "Te": [[0.461, 8.573, 0.32], [3.981, 1.724, 12.893], [4.478, 12.993, 11.593], [8.442, 1.691, 14.296], [12.625, 8.919, 4.957], [7.635, 5.204, 8.085], [12.612, 14.532, 11.725], [8.816, 13.549, 11.863], [10.673, 5.473, 0.834], [1.509, 2.509, 11.833], [13.624, 14.34, 2.818], [8.901, 10.061, 9.473], [0.746, 3.87, 7.699], [10.763, 14.252, 7.924], [10.066, 14.468, 3.356], [0.118, 6.876, 10.747], [2.282, 8.427, 3.964], [13.109, 3.848, 4.126], [0.777, 4.671, 0.678], [6.742, 0.585, 9.301], [7.942, 7.438, 0.304], [1.292, 0.774, 5.246], [9.587, 4.017, 2.889], [12.411, 8.484, 14.148], [12.047, 1.435, 6.235], [12.178, 12.95, 0.791], [0.258, 6.427, 6.913], [8.889, 3.211, 6.578], [5.936, 13.154, 0.142]]}}, "structure_relaxed_by_dft": {"cubic_cell_side_angstrom": 14.59, "positions_angstrom": {"As": [[12.7, 8.701, 8.749], [8.543, 8.919, 6.154], [5.525, 1.531, 5.387], [1.208, 2.079, 1.38], [11.796, 10.372, 12.461], [8.574, 7.336, 4.19], [6.716, 7.816, 12.031], [14.443, 9.373, 10.352], [10.168, 10.369, 4.926], [13.246, 12.271, 4.442], [9.768, 9.003, 2.783], [6.233, 10.232, 12.583], [3.365, 14.374, 9.622], [12.936, 10.772, 2.469], [0.675, 10.825, 1.502], [14.434, 11.975, 14.037], [6.081, 7.006, 3.794], [0.632, 6.163, 4.275], [1.441, 13.034, 10.286], [4.809, 10.576, 10.614]], "Ge": [[4.392, 7.758, 12.891], [5.51, 4.79, 6.655], [0.608, 0.097, 11.942], [12.067, 2.068, 10.42], [10.177, 1.838, 1.495], [0.01, 11.514, 7.553], [5.162, 5.085, 10.223], [0.886, 2.88, 3.713], [3.641, 0.587, 4.038], [12.428, 5.636, 10.436], [12.962, 4.082, 1.441], [9.006, 1.555, 8.51], [8.72, 13.598, 14.414], [5.86, 14.231, 7.034], [12.881, 2.922, 8.161], [6.26, 12.975, 2.61], [4.917, 4.178, 13.343], [8.36, 11.071, 11.739], [11.043, 8.907, 10.57], [4.266, 7.937, 5.299], [5.718, 6.736, 1.279], [6.856, 10.615, 5.517]], "Se": [[7.545, 0.237, 3.536], [3.31, 5.651, 12.297], [12.419, 1.918, 0.561], [4.665, 10.075, 6.262], [0.068, 13.734, 8.436], [4.012, 8.256, 0.612], [6.076, 4.689, 4.331], [7.064, 10.764, 3.117], [3.006, 9.377, 11.81], [1.433, 9.893, 8.552], [10.487, 6.713, 11.32], [12.293, 10.949, 7.934], [9.669, 10.138, 13.541], [2.434, 4.593, 4.256], [3.936, 6.481, 7.137], [4.231, 2.795, 6.965], [4.935, 4.48, 1.105], [6.834, 4.598, 12.075], [1.393, 13.766, 14.043], [5.781, 7.448, 9.782], [7.566, 12.551, 6.723], [3.799, 13.153, 7.586], [3.529, 1.525, 1.815], [4.169, 12.864, 3.787], [0.754, 11.532, 5.301], [12.917, 3.791, 11.877], [9.709, 2.475, 10.601], [11.572, 4.925, 8.321], [11.578, 7.406, 3.347]], "Te": [[0.503, 8.524, 0.213], [4.047, 1.74, 12.819], [4.653, 13.045, 11.498], [8.516, 1.697, 14.178], [12.304, 8.928, 5.365], [7.646, 5.176, 8.093], [12.597, 14.466, 11.783], [8.86, 13.557, 11.724], [10.778, 5.456, 0.781], [1.547, 2.525, 11.803], [14.063, 14.285, 2.917], [8.968, 9.966, 9.469], [0.746, 3.837, 7.807], [10.694, 14.233, 7.999], [10.052, 14.426, 3.255], [0.205, 6.818, 10.795], [2.118, 8.338, 3.966], [13.055, 3.769, 4.101], [0.795, 4.671, 0.682], [6.654, 0.818, 9.228], [7.94, 7.462, 0.374], [1.286, 0.754, 5.218], [9.654, 4.038, 2.831], [12.408, 8.498, 14.236], [12.025, 1.298, 6.237], [12.34, 12.902, 0.913], [0.27, 6.38, 6.933], [8.985, 3.269, 6.527], [5.981, 13.148, 0.102]]}}, "run_times": ["melt and quench on a learned NEP in LAMMPS, and an anneal on PET-MAD-S 1.6, 6 runs (100 atoms): 904 to 1,008 s each on 4 vCPUs (AMD EPYC).", "r²SCAN+rVV10 relaxation in VASP, 6 runs (100 atoms): 544 to 1,327 s each on 16 vCPUs (AMD EPYC, Intel Xeon).", "r²SCAN response to a field in VASP, 3 runs (100 atoms): 1,402 to 1,960 s each on 16 vCPUs (AMD EPYC, Intel Xeon).", "r²SCAN+rVV10 force constants in VASP, 3 runs (100 atoms): 400 to 593 s each on 16 vCPUs (AMD EPYC, Intel Xeon).", "r²SCAN+rVV10 elastic constants in VASP, 6 runs (100 atoms): 663 to 1,192 s each on 16 vCPUs (AMD EPYC, Intel Xeon).", "HSE06 levels in VASP, 4 runs (100 atoms): 160 to 277 s each on 16 vCPUs (AMD EPYC, Intel Xeon).", "r²SCAN optical spectrum in VASP, 4 runs (100 atoms): 349 to 991 s each on 16 vCPUs (AMD EPYC, Intel Xeon).", "r²SCAN response to a field in VASP, with no result: 87 s on 16 vCPUs (AMD EPYC)."]}